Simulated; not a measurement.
{"formula": "CsAgMnCl4", "space_group": "P2_1/m", "property": "electric field gradients and quadrupole couplings", "method": {"name": "r²SCAN+U+rVV10 (U = 1.7 eV on Mn)", "program": "dft", "known_error": "In our tests on 74 crystals, none a known magnet or with a U, 83 quadrupole couplings lay typically 10% from the measured ones, but small ones can be far off, and in four salts with nearly degenerate d orbitals Fe's Mössbauer splittings were mostly 1.6 to 3 times too large."}, "notes": ["The gradients are for atoms at rest. Vzz is the tensor's principal value of largest size. A coupling is the size of eQVzz/h, for the isotope's tabulated quadrupole moment Q (Stone, IAEA, INDC(NDS)-0833, 2021). A site's number counts its element's sites in the structure's order.", "The gradients are those of the magnetic state, whose order, uneven filling of the orbitals or slight distortion can give a site a gradient or an asymmetry that the structure's symmetry forbids. Where it makes a site's atoms differ, the largest is given. An NQR line leaves out the hyperfine field of that order, which would split it.", "The remaining notes are on the crystal's structure and ground state.", "In our tests on five chlorides and bromides, the gap in r²SCAN with a U was up to 1.5 eV too narrow.", "r²SCAN+U+rVV10 can choose the wrong magnetic order, or give one to a crystal that really has none."], "caution": "Some of these results are doubtful; see the notes after them.", "values": {"sites": {"Cs": {"Vzz_1e21_V_per_m2": -2.67, "asymmetry": 0.2, "isotope": "133Cs", "quadrupole_coupling_size_MHz": 0.222, "highest_NQR_line_MHz": 0.047}, "Ag": {"Vzz_1e21_V_per_m2": -3.73, "asymmetry": 0.97}, "Mn": {"Vzz_1e21_V_per_m2": 2.81, "asymmetry": 0.6, "isotope": "55Mn", "quadrupole_coupling_size_MHz": 22.4, "highest_NQR_line_MHz": 6.34}, "Cl1": {"Vzz_1e21_V_per_m2": -7.53, "asymmetry": 0.43, "Vzz_axis": "along b", "isotope": "35Cl", "quadrupole_coupling_size_MHz": 14.9, "highest_NQR_line_MHz": 7.67}, "Cl2": {"Vzz_1e21_V_per_m2": 6.77, "asymmetry": 0.19, "Vzz_axis": "towards a neighbouring Mn", "isotope": "35Cl", "quadrupole_coupling_size_MHz": 13.4, "highest_NQR_line_MHz": 6.73}, "Cl3": {"Vzz_1e21_V_per_m2": 3.54, "asymmetry": 0.75, "Vzz_axis": "at 13° to its shortest bond (to Mn)", "isotope": "35Cl", "quadrupole_coupling_size_MHz": 6.99, "highest_NQR_line_MHz": 3.81}}}, "structure": {"cell": {"a": 6.171, "b": 7.1, "c": 9.223, "beta": 103.97}, "sites": [["Cs", "2e", 0.2686, 0.25, 0.4209], ["Ag", "2e", 0.633, 0.25, 0.983], ["Mn", "2e", 0.1361, 0.25, 0.8171], ["Cl", "2e", 0.0602, 0.25, 0.0528], ["Cl", "2e", 0.8315, 0.25, 0.608], ["Cl", "4f", 0.3843, -0.0001, 0.7884]], "relaxed_in": "r²SCAN+U+rVV10 (U = 1.7 eV on Mn)", "starting_structure": "a calculated one from the Alexandria database"}, "ground_state": {"method": "r²SCAN+U+rVV10", "program": "dft", "energy_above_hull_meV_per_atom": 78, "magnetic_order": "antiferromagnetic"}, "notes_on_the_results": {"notes": ["By Löwdin's projections, Cl1's p orbital along the axis of Vzz holds 1.95 electrons, and the two across it 1.83 each on average; Cl2's p orbital along the axis of Vzz holds 1.79 electrons, and the two across it 1.88 each on average; Cl3's p orbital along the axis of Vzz holds 1.82 electrons, and the two across it 1.88 each on average. These counts move charge from anions to cations, so they compare only between sites with like neighbours, and to about 0.03 electron. In our tests an imbalance of under 0.2 electron followed the gradient poorly.", "Where the asymmetry is near 1, Vzz's sign and axis say little."]}, "run_times": {"this_property": ["r²SCAN+U+rVV10 single point with electric field gradients (14 atoms, 96 k-points, spin-polarised): 67 s on 16 vCPUs (Intel Xeon).", "r²SCAN+U+rVV10 single point (14 atoms, 96 k-points, spin-polarised): 96 s on 16 vCPUs (Intel Xeon).", "Together these used 43 vCPU-minutes."]}}